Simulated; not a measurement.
{"formula": "V3Ni", "space_group": "Pm-3n", "property": "pair of antisites", "of": {"defect": "Ni and V on each other's sites", "charge": 0}, "method": {"name": "r²SCAN supercell, relaxed in a fixed cell", "program": "dft", "known_error": "It wasn't checked against measurement; in seven tests a larger cell changed it by up to 0.34 eV, and may change it by more where the two atoms aren't neighbours or leave their sites."}, "notes": ["Two nearby atoms of unlike elements, from among Ni and V, were exchanged in an antiferromagnetic supercell of 64 atoms that repeats every 9.3 Å, and all atoms were relaxed in the fixed cell."], "caution": "The crystal's structure or ground state is in some doubt; see the notes after the results.", "values": {"energy_to_exchange_two_nearby_atoms_eV": 0.63}, "structure": {"cell": {"a": 4.641}, "sites": [["V", "6c", 0.25, 0, 0.5], ["Ni", "2a", 0, 0, 0]], "relaxed_in": "r²SCAN", "starting_structure": "a calculated one from the Materials Project"}, "ground_state": {"method": "r²SCAN", "program": "dft", "energy_above_hull_meV_per_atom": 0, "magnetic_order": "antiferromagnetic"}, "notes_on_the_results": {"notes": ["The cheapest pair is Ni–V (2.59 Å), whose exchange takes 0.63 eV.", "The mean distance to the atoms that were nearest to each site goes from 2.59 to 2.61 Å with V on Ni's site (11 V and 1 Ni) and from 2.50 to 2.53 Å with Ni on V's site (3 V and 3 Ni, which end at 2.36 to 2.62 Å).", "It has a net moment of 0.49 μB.", "A learned potential (PET-OMat) gave DFT its first guesses, and found no other low minimum by pushing the atoms around this pair, leaving aside any in which it goes back. Also relaxed: another Ni–V (2.59 Å), 0.06 eV higher.", "The remaining notes are on the crystal's structure and ground state.", "DFT often gives a metal weak moments that the real one lacks, so this one's may not be real."]}, "run_times": {"this_property": ["The learned potential PET-OMat, relaxations of a supercell with an antisite pair (64 atoms, 2 defect positions): 18 s on 16 vCPUs (AMD EPYC).", "r²SCAN relaxation in a fixed cell, 3 runs (64 atoms, 3×3×3 k-mesh, spin-polarised): from 35 min (5 steps) to 45 min (4 steps) on 16 vCPUs (AMD EPYC), summing to 2.1 h.", "r²SCAN single point, 9 runs (spin-polarised): from 65 s (8 atoms, 2,048 k-points) to 43 min (64 atoms, 3×3×3 k-mesh) on 16 vCPUs (AMD EPYC), summing to 3.3 h.", "r²SCAN single point (8 atoms, 216 k-points, spin-polarised): 43 s on 4 vCPUs (AMD EPYC).", "r²SCAN single point, 2 runs (64 atoms, 256 k-points, spin-polarised): 68 min to 2.9 h each on 32 vCPUs.", "Together these used 214 vCPU-hours.", "Its runs, timed or not, include those on the perfect crystal."]}}